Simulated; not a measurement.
{"formula": "YScMgRu", "space_group": "P4mm", "property": "Mössbauer parameters", "of": {"nucleus": "99Ru"}, "method": {"name": "r²SCAN", "program": "dft", "known_error": "In our tests its isomer shifts missed 11 measured ones by 0.06 mm/s on average, of a range of 1.9."}, "notes": ["The parameters are for atoms at rest. Velocities are for the γ ray of 89.4 keV. The coupling is eQVzz, for the excited level's tabulated quadrupole moment Q of +231 mb (Stone, IAEA, INDC(NDS)-0833, 2021).", "The isomer shift is against Ru metal, from the density at the nucleus by a straight line that is fitted to the measured shifts of 11 sites. Four of those are complex ions, which we calculated in salts of our own choice. We haven't compared this nucleus's calculated couplings with measured ones."], "structure": {"cell": {"a": 3.345, "c": 7.916}, "sites": [["Y", "1a", 0, 0, 0], ["Sc", "1a", 0, 0, 0.398], ["Mg", "1b", 0.5, 0.5, 0.6789], ["Ru", "1b", 0.5, 0.5, 0.2206]], "relaxed_in": "r²SCAN", "starting_structure": "a calculated one from the Open Quantum Materials Database"}, "values": {"sites": {"Ru": {"isomer_shift_mm_per_s": -0.05, "quadrupole_coupling_mm_per_s": 0.32, "Vzz_1e21_V_per_m2": 4.07, "asymmetry": 0, "Vzz_axis": "along c"}}}, "ground_state": {"method": "r²SCAN", "program": "dft", "energy_above_hull_meV_per_atom": 16, "magnetic_order": "none"}, "notes_on_the_results": {"notes": ["By Löwdin's projections, Ru's d orbitals hold 7.55 electrons, and dxy + dx²−y² − (dxz + dyz)/2 − dz² is −0.11, with z along the axis of Vzz. These counts move charge from anions to cations, so they compare only between sites with like neighbours, and to about 0.03 electron. A positive imbalance makes Vzz more positive, but uneven p orbitals, which aren't counted, often outweigh it."]}, "run_times": {"this_property": ["r²SCAN single point with electric field gradients (4 atoms, 11,520 k-points): 22 s on 16 vCPUs (AMD EPYC).", "r²SCAN single point with electric field gradients (4 atoms, 4,536 k-points): 31 s on 4 vCPUs (AMD EPYC).", "r²SCAN single point (4 atoms, 2,352 k-points): 26 s on 4 vCPUs (AMD EPYC).", "Together these used 9.7 vCPU-minutes."]}}